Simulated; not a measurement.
{"formula": "AgNbO3", "space_group": "Pm-3m", "property": "effective masses", "method": {"name": "r²SCAN without spin–orbit coupling or phonons, as the bare bands' conductivity masses, averaged over each edge's carriers at 300 K", "program": "The DFT code and BoltzTraP2 26.3.1", "known_error": "In our tests against HSE06 with spin–orbit coupling, r²SCAN's mean masses were 8% off for the electrons of 12 semiconductors and 13% off for the holes of nine, which were mostly too light."}, "notes": ["The distance to the next band is the least at one k-point, among the states within 0.1 eV of the edge.", "The remaining notes are on the crystal's structure and ground state.", "A real form can lie above another if it is made at high pressure or temperature. DFT can also misrank two forms, as r²SCAN puts rutile above anatase, and hcp Co above bcc.", "r²SCAN puts Cu's and Ag's filled d levels too high, so such a compound's gap is typically 0.8 to 1.5 eV too narrow, and can close."], "values": {"electron_mass_mₑ": 0.44, "electron_density_of_states_mass_mₑ": 1.8, "effective_density_of_conduction_states_at_300_K_per_cm3": 6.1e+19, "conduction_bottom_at": "X", "distance_to_the_next_conduction_band_eV": 0.85, "hole_mass_mₑ": 1.9, "hole_density_of_states_mass_mₑ": 4.0, "effective_density_of_valence_states_at_300_K_per_cm3": 2e+20, "valence_top_at": "M", "distance_to_the_next_valence_band_eV": 0.33}, "structure": {"cell": {"a": 3.961}, "sites": [["Ag", "1a", 0, 0, 0], ["Nb", "1b", 0.5, 0.5, 0.5], ["O", "3c", 0, 0.5, 0.5]], "relaxed_in": "r²SCAN", "starting_structure": "a calculated one from the Materials Project"}, "ground_state": {"method": "r²SCAN", "program": "dft", "energy_above_hull_meV_per_atom": 45, "magnetic_order": "none"}, "notes_on_the_results": {"notes": ["The remaining notes are on the crystal's structure and ground state.", "The crystal lies 45 meV per atom above another structure of this formula, one built by analogy in space group C2/m."]}, "run_times": {"this_property": ["r²SCAN single point with band energies, 6 runs (5 atoms, 128 k-points): from 4 s (bands at 44 k-points) to 10 s (bands at 320 k-points) on 4 vCPUs (AMD EPYC), summing to 41 s.", "BoltzTraP2, band interpolation and Boltzmann transport (5 atoms, 6 bands, 701 irreducible k-points): 40 s on 4 vCPUs (AMD EPYC).", "Together these used 5.4 vCPU-minutes."]}}